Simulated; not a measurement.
{"formula": "Ca2SnS3", "space_group": "P-3m1", "property": "infrared spectrum", "method": {"name": "r²SCAN, from the harmonic vibrations at Γ and the Born charges", "program": "dft", "known_error": "In our tests of r²SCAN on 200 measured infrared and Raman lines of 41 crystals, half of the frequencies were within 1.6% and nine in ten within 7%, soft ones worst, but no intensity was compared with a measurement."}, "notes": ["By symmetry, the optical modes are 2A1g + 2Eg, seen in Raman spectra alone; and 3A2u + 3Eu, seen in infrared spectra alone.", "Only a few kinds of bond are examined in naming a mode's motion, so it may also stretch others.", "The lines are at their harmonic, transverse frequencies. Stability away from Γ wasn't calculated. Intensities are areas, averaged over directions and for a mole of the formula as it's written. A relative one has the largest as 100, and is null where symmetry forbids the line. Brackets give the direction of the field that is absorbed. Only the main shares of the kinetic energy are given.", "The values leave out spin–orbit coupling.", "The remaining notes are on the crystal's structure and ground state.", "The gap in r²SCAN is typically 20 to 30% too narrow, by our tests."], "values": {"infrared_active_lines": 6, "strongest_line_cm-1": 219, "its_intensity_km_per_mol": 1201, "total_intensity_km_per_mol": 3520, "highest_polar_longitudinal_frequency_cm-1": 331, "lines": [{"frequency_cm-1": 46, "symmetry": "Eu (⊥ c)", "relative_intensity": 37, "raman_active": false, "kinetic_energy": "Sn 60%, S 22%, Ca 19%"}, {"frequency_cm-1": 128, "symmetry": "Eg", "relative_intensity": null, "raman_active": true, "kinetic_energy": "Ca 67%, S 33%"}, {"frequency_cm-1": 148, "symmetry": "A2u (∥ c)", "relative_intensity": 11, "raman_active": false, "kinetic_energy": "Sn 52%, S 36%"}, {"frequency_cm-1": 164, "symmetry": "Eu (⊥ c)", "relative_intensity": 62, "raman_active": false, "kinetic_energy": "S 87%"}, {"frequency_cm-1": 194, "symmetry": "A2u (∥ c)", "relative_intensity": 75, "raman_active": false, "kinetic_energy": "S 55%, Ca 44%", "motion": "stretches Ca–S"}, {"frequency_cm-1": 195, "symmetry": "A1g", "relative_intensity": null, "raman_active": true, "kinetic_energy": "S 54%, Ca 46%"}, {"frequency_cm-1": 210, "symmetry": "Eg", "relative_intensity": null, "raman_active": true, "kinetic_energy": "S 67%, Ca 33%", "motion": "stretches Ca–S"}, {"frequency_cm-1": 219, "symmetry": "Eu (⊥ c)", "relative_intensity": 100, "raman_active": false, "kinetic_energy": "S 59%, Ca 41%", "motion": "stretches Ca–S"}, {"frequency_cm-1": 282, "symmetry": "A2u (∥ c)", "relative_intensity": 8, "raman_active": false, "kinetic_energy": "S 76%, Ca 17%", "motion": "stretches Ca–S"}, {"frequency_cm-1": 302, "symmetry": "A1g", "relative_intensity": null, "raman_active": true, "kinetic_energy": "Ca 54%, S 46%", "motion": "stretches Ca–S"}]}, "structure": {"cell": {"a": 4.057, "c": 10.046}, "sites": [["Ca", "2d", "1/3", "2/3", 0.3372], ["Sn", "1a", 0, 0, 0], ["S", "1b", 0, 0, 0.5], ["S", "2d", "1/3", "2/3", 0.8244]], "relaxed_in": "r²SCAN", "starting_structure": "a calculated one from the Open Quantum Materials Database"}, "ground_state": {"method": "r²SCAN", "program": "dft", "energy_above_hull_meV_per_atom": 63, "magnetic_order": "none"}, "notes_on_the_results": {"notes": ["The Born charges, as means over directions and each element's atoms, are 2.50 for Ca, 3.57 for Sn and −2.86 for S. A line's dipole needn't follow from the mean Born charges, since their principal values run from 2.47 to 4.12 for Sn.", "The remaining notes are on the crystal's structure and ground state.", "Another structure of this formula, one from Alexandria in space group Immm, lies 9 meV per atom below the crystal."]}, "run_times": {"this_property": ["r²SCAN DFPT Γ-point phonons, permittivity and Born charges with their ground state (6 atoms, 144 k-points, further k-points of its own for the field's response): 14 s on 16 vCPUs (Intel Xeon).", "r²SCAN DFPT Γ-point phonons with their ground state (6 atoms, 540 k-points): 17 s on 16 vCPUs (AMD EPYC).", "Together these used 8.3 vCPU-minutes."]}}